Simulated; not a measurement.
{"formula": "ScPdSn2", "space_group": "I4/mmm", "property": "orbital make-up of the electronic states", "method": {"name": "r²SCAN, with Löwdin's projections of the states", "program": "our DFT code", "known_error": "In our tests on 61 crystals, our DFT code and VASP agreed within 0.05 eV on a centre and 1 point on a share nine times in ten, but another choice of orbitals often changes a share by 10 to 60% of itself, and typically moves a centre by 0.1 eV, or by 0.3 for an early metal's d and 0.7 for a metal's p."}, "notes": ["Our DFT code projects the states on free atoms' orbitals, made orthogonal by Löwdin's method, and our own script averages over energy, so counts and shares are approximate.", "A shell's centre is the mean energy of the middle 80% of its filled states, over all its element's atoms, and its marks are the means around their 10% and 90% points. Its count includes its share of the bonds, so a formally empty shell has one too.", "Energies are from the Fermi level, and states are counted down to −12 eV, or −17 for Sc 3d, Sn 5s and Sn 5p. A shell may have gaps between its marks, so its centre is a mean and needn't be a level. Weight in a distant band can pull a mark far out, and the centre too.", "Densities of states are of both spins, and are converged to about 5%, except beside narrow peaks and in dips. Those at the Fermi level are averaged over about 0.1 eV, so beside a steep edge they take in its tail.", "The rest of the states lies in shells that aren't named, such as most elements' outer s, or in no orbital, as between the atoms. Most metals' empty p shells aren't projected on, so their neighbours' counts and shares take in part of that weight.", "The d shell of Sc is wide enough to take in part of the neighbours' states, so its weight in the filled states and at the Fermi level can be too high.", "These states are calculated without spin–orbit coupling, which would split Sn 5p.", "The remaining notes are on the crystal's structure and ground state.", "r²SCAN puts grey tin, the reference for Sn, about 0.1 eV per atom too far below white tin, the metal (against the real difference in Mehl et al., arXiv:2010.07168). So a metal's formation energy can be about 0.1 eV too high for each Sn atom, as our fit to measured intermetallics also finds, with a wide scatter. That changes its energy above the hull only where elemental Sn is a competing phase."], "structure": {"cell": {"a": 4.506, "c": 16.38}, "sites": [["Sc", "4e", 0, 0, 0.1299], ["Pd", "4d", 0, 0.5, 0.25], ["Sn", "4c", 0, 0.5, 0], ["Sn", "4e", 0, 0, 0.3448]], "relaxed_in": "r²SCAN", "starting_structure": "a calculated one from the Alexandria database"}, "values": {"filled_shells": {"Sc 3d": {"electrons_per_atom": 1.9, "centre_eV": -2.21, "lower_mark_eV": -6.1, "upper_mark_eV": -0.3}, "Pd 4d": {"electrons_per_atom": 9.4, "centre_eV": -3.42, "lower_mark_eV": -4.7, "upper_mark_eV": -1.8}, "Sn 5s": {"electrons_per_atom": 1.5, "centre_eV": -7.47, "lower_mark_eV": -10.1, "upper_mark_eV": -2.2}, "Sn 5p": {"electrons_per_atom": 2.7, "centre_eV": -3.36, "lower_mark_eV": -7.3, "upper_mark_eV": -0.7}}, "states_at_the_fermi_level_per_eV_per_atom": 0.51, "mean_states_per_eV_per_atom_in_ranges_from_the_fermi_level": {"−1.5 to 0 eV": 0.52, "−0.3 to 0 eV": 0.54, "0 to 0.3 eV": 0.47, "0 to 1.5 eV": 0.63}, "shares_at_the_fermi_level_percent": {"Sn 5p": 37, "Sc 3d": 36, "Pd 4d": 12, "Sn 5s": 8, "the rest": 7}, "states_at_the_fermi_level_per_eV_per_atom_of_its_element": {"Sc 3d": 0.74, "Pd 4d": 0.24, "Sn 5s": 0.081, "Sn 5p": 0.38}}, "ground_state": {"method": "r²SCAN", "program": "our DFT code", "energy_above_hull_meV_per_atom": 91, "magnetic_order": "none"}, "notes_on_the_results": {"notes": ["Within 1.5 eV of the Fermi level the density of states, per eV and atom and averaged over about 0.1 eV, is highest (0.91) at +1.20 eV. Within 1.5 eV of the Fermi level it is lowest (0.32) at −0.40 eV."]}, "run_times": {"this_property": ["Our DFT code, r²SCAN single point with density of states (8 atoms, 8×8×8 k-mesh, 15×15×15 k-mesh for the density of states): 17 s on 16 vCPUs (AMD EPYC)."]}}